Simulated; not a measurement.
{"formula": "Y2Au4Ga5", "space_group": "Fmmm", "property": "electric field gradients and quadrupole couplings", "method": {"name": "r²SCAN", "program": "dft", "known_error": "These runs use's own PAW data, which differ from the ground state's."}, "notes": ["The gradients are for atoms at rest. Vzz is the tensor's principal value of largest size. A coupling is the size of eQVzz/h, for the isotope's tabulated quadrupole moment Q (Stone, IAEA, INDC(NDS)-0833, 2021). A site's number counts its element's sites in the structure's order.", "Spin–orbit coupling is left out, which can move the gradients at and beside Au. In our tests it moved some heavy elements' by next to nothing, and Bi's in Bi₂Se₃ by over half."], "caution": "Some of these results are doubtful; see the notes after them.", "structure": {"cell": {"a": 5.338, "b": 9.036, "c": 17.902}, "sites": [["Y", "8i", 0, 0, 0.3993], ["Au", "16m", 0, 0.1609, 0.1351], ["Ga", "4a", 0, 0, 0], ["Ga", "8e", 0.25, 0.25, 0], ["Ga", "8f", 0.25, 0.25, 0.25]], "relaxed_in": "r²SCAN", "starting_structure": "a calculated one from the Alexandria database"}, "values": {"sites": {"Y": {"Vzz_1e21_V_per_m2": 6.4, "asymmetry": 0.17}, "Au": {"Vzz_1e21_V_per_m2": -8.23, "asymmetry": 0.54, "Vzz_axis": "towards a neighbouring Ga", "isotope": "197Au", "quadrupole_coupling_size_MHz": 109, "highest_NQR_line_MHz": 57.0}, "Ga1": {"Vzz_1e21_V_per_m2": -4.09, "asymmetry": 0.45, "isotope": "69Ga", "quadrupole_coupling_size_MHz": 16.9, "highest_NQR_line_MHz": 8.75}, "Ga2": {"Vzz_1e21_V_per_m2": -5.0, "asymmetry": 0.51, "isotope": "69Ga", "quadrupole_coupling_size_MHz": 20.7, "highest_NQR_line_MHz": 10.8}, "Ga3": {"Vzz_1e21_V_per_m2": 10.7, "asymmetry": 0.63, "isotope": "69Ga", "quadrupole_coupling_size_MHz": 44.1, "highest_NQR_line_MHz": 23.5}}}, "ground_state": {"method": "r²SCAN", "program": "dft", "energy_above_hull_meV_per_atom": 95, "magnetic_order": "none"}, "notes_on_the_results": {"notes": ["By Löwdin's projections in the DFT code, Au's d orbitals hold 9.58 electrons, and dxy + dx²−y² − (dxz + dyz)/2 − dz² is +0.05, with z along the axis of Vzz. These counts move charge from anions to cations, so they compare only between sites with like neighbours, and to about 0.03 electron. A positive imbalance makes Vzz more positive, but uneven p orbitals, which aren't counted, often outweigh it.", "The gradient at Au is less sure than the known error says. Those of linear gold(I) were 11 to 38% too small, and those of square-planar gold(III) up to 1.9 mm/s off, most of all where the measured one is near zero.", "At Y, Ga1, Ga2 and Ga3, a coarser mesh of k-points may change the gradient by up to a quarter, or by 0.04 × 10²¹ V/m² where it is small."]}, "run_times": {"this_property": ["r²SCAN single point with electric field gradients (11 atoms, 864 k-points): 92 s on 4 vCPUs (Intel Xeon).", "r²SCAN single point with electric field gradients on a coarser k-mesh as a check (11 atoms, 384 k-points): 47 s on 4 vCPUs (Intel Xeon).", "r²SCAN single point (11 atoms, 384 k-points): 36 s on 4 vCPUs (AMD EPYC).", "Together these used 12 vCPU-minutes."]}}